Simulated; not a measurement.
{"material": "amorphous Sb₂₈Se₇₂", "nominal_atomic_percent": {"Sb": 28.0, "Se": 72.0}, "how_its_cells_were_made": "A learned potential (a NEP) cooled 6 melts of about 100 atoms (starting temperature 1200 K) at 0.7 K/ps, under 0.3 GPa, and another, PET-MAD, annealed them. VASP, in r²SCAN+rVV10 without spin, then relaxed each glass's atoms and volume at 0 K. The melts were cooled under a load, which was chosen to bring six trial glasses near their measured densities. So fast a quench leaves more disorder than a real glass has, and the composition may really crystallise or unmix.", "cell": "Number 2 of 6. One cell's values scatter about the glass's.", "atoms_in_the_cell": {"Sb": 28, "Se": 72}, "structure": {"method": "A learned potential's quench, last relaxed in r²SCAN+rVV10 by our DFT code.", "cubic_cell_side_angstrom": 14.428, "positions_angstrom": {"Sb": [[1.7, 11.97, 9.68], [12.97, 6.01, 8.12], [12.86, 9.44, 5.3], [3.56, 7.85, 11.58], [0.19, 1.76, 13.72], [4.41, 3.65, 13.39], [12.87, 14.12, 7.3], [9.89, 10.13, 0.83], [2.4, 13.44, 0.96], [6.85, 3.31, 5.13], [12.49, 9.9, 9.33], [2.16, 12.82, 5.83], [7.03, 12.73, 0.29], [1.86, 1.25, 8.7], [12.98, 6.71, 2.19], [10.1, 2.11, 6.67], [9.56, 6.75, 5.42], [2.17, 7.88, 7.84], [1.08, 4.97, 11.21], [9.68, 11.12, 6.72], [14.39, 1.08, 3.28], [2.57, 5.89, 3.82], [10.28, 13.07, 12.48], [11.97, 3.54, 11.25], [7.54, 5.13, 10.96], [0.12, 8.99, 12.6], [1.76, 9.54, 1.86], [10.79, 14.0, 1.69]], "Se": [[10.98, 6.37, 9.94], [5.0, 4.8, 11.09], [3.42, 13.57, 8.18], [5.1, 6.3, 6.09], [6.47, 6.86, 7.93], [5.47, 11.14, 4.38], [8.75, 13.52, 6.12], [12.66, 1.65, 1.43], [2.52, 9.93, 12.84], [8.88, 10.89, 12.94], [4.96, 11.03, 0.63], [5.51, 12.41, 11.19], [13.98, 13.0, 2.39], [7.4, 3.23, 0.34], [3.4, 6.84, 1.18], [0.14, 14.09, 9.88], [11.43, 8.32, 11.18], [5.82, 8.35, 12.8], [2.82, 5.29, 7.99], [2.19, 2.65, 11.85], [0.72, 10.85, 7.61], [7.19, 11.16, 10.22], [4.4, 0.08, 14.06], [11.43, 8.47, 3.35], [6.52, 13.06, 6.98], [4.65, 3.14, 3.65], [3.58, 10.63, 5.7], [13.95, 3.73, 9.42], [6.55, 7.04, 4.23], [12.56, 1.21, 12.14], [8.11, 1.4, 3.7], [7.85, 8.72, 5.22], [0.29, 7.63, 9.65], [5.37, 9.68, 2.5], [8.21, 8.15, 1.1], [9.28, 0.42, 14.17], [7.55, 7.7, 11.4], [13.9, 9.66, 0.63], [13.48, 4.94, 12.89], [2.43, 5.14, 14.28], [11.64, 11.71, 5.1], [8.75, 3.66, 12.76], [11.31, 4.43, 6.55], [8.14, 0.4, 9.81], [1.05, 8.01, 3.91], [0.97, 13.72, 13.24], [13.27, 4.82, 4.0], [6.74, 0.03, 11.63], [1.16, 5.12, 6.28], [0.76, 4.33, 2.67], [2.07, 1.46, 1.72], [5.71, 2.06, 7.12], [4.0, 14.09, 4.37], [4.02, 9.01, 9.32], [8.41, 5.58, 7.51], [10.67, 11.81, 9.04], [11.35, 1.28, 8.78], [13.55, 11.15, 11.42], [9.79, 6.97, 14.22], [0.57, 11.31, 3.71], [0.36, 1.37, 6.6], [6.08, 5.14, 0.66], [10.87, 5.43, 1.21], [11.62, 0.69, 5.12], [11.17, 8.26, 7.03], [12.0, 12.52, 14.35], [8.93, 3.13, 2.35], [8.55, 11.91, 2.29], [7.4, 2.41, 8.82], [6.56, 10.96, 7.93], [3.29, 1.85, 5.06], [5.87, 0.36, 1.47]]}}, "density": {"method": "The volume that VASP's r²SCAN+rVV10 gave after the learned potential's quench.", "known_error": "It was about 4% under the measured density in 32 chalcogenide glasses and films.", "g_per_cm3": 5.03}, "thermal_conductivity": {"method": "Calculated by the harmonic theory of Allen and Feldman, in r²SCAN+rVV10 without spin, by our plane-wave PAW DFT code. That relaxed the cell's atoms again at its volume, to 0.003 eV/Å, and found its force constants by perturbation theory, at 300 eV and Γ. They were interpolated to 4×4×4 wavevectors, with the long-ranged forces of the Born charges. A mode's diffusivity sums its couplings to the others by the heat flux, and we gave that sum's delta function a Gaussian's standard deviation of 0.33 meV, which is four spacings of the lower half of the modes. The modes have Bose–Einstein statistics, and the structure is frozen at every temperature. Anharmonicity, the long free paths of sound waves, any electrons' heat and a film's interfaces are left out.", "known_error": "It usually reads low, and it failed its check on changes. For about 35 chalcogenide glasses and films at room temperature, it gave a median of about 0.75 of the measured value, and 0.6 to 1.15 for eight in ten. Most bulk selenides read about 0.7, as did Ge₂Sb₂Te₅, the best-measured film, while one laboratory's films and two Te-rich glasses mostly read high. It followed the changes among bulk Ge–Ga–Se glasses, but among like tellurides it did worse than assuming none. Other temperatures are unchecked, and many such glasses soften or crystallise below 600 K.", "cautions": ["Some of these results are doubtful; see the notes after them."], "at_300_k_w_per_m_k": 0.163, "along_x_y_and_z_at_300_k_w_per_m_k": [0.161, 0.162, 0.167], "by_temperature_w_per_m_k": {"100 K": 0.148, "150 K": 0.157, "200 K": 0.161, "250 K": 0.162, "300 K": 0.163, "400 K": 0.164, "500 K": 0.165, "600 K": 0.165}, "notes_on_the_results": {"cautions": ["In this cell, some interpolated modes away from Γ are imaginary, and are left out."]}}, "run_times": ["r²SCAN+rVV10 relaxation, perturbation theory with a field and Allen–Feldman sums in our DFT code (100 atoms): 1,293 s on 16 vCPUs (AMD EPYC)."]}